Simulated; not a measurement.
{"formula": "Cs2Ca2NpO6", "space_group": "C2/m", "property": "refractive index and optical absorption", "method": {"name": "r²SCAN by independent particles, moved to HSE06's gap, without excitons, local fields, phonons or spin–orbit coupling", "program": "dft", "known_error": "We have no test on magnets, and in our tests on 54 other crystals with direct gaps over 1.2 eV, it missed the refractive index measured below the gap by 3% on average."}, "notes": ["In a magnet one shift for all transitions is crude, and those within an ion's own shell, which colour many such crystals, are missing. With Np, spin–orbit coupling could lower the edge by anything from almost nothing to about 1.2 eV, and no value from this spectrum is corrected for that. If p, d or f levels of Np form a band edge, spin–orbit coupling mixes them, which can brighten a weak or forbidden transition, though not one that parity forbids, and can shrink the spread between polarisations. r²SCAN misplaces the f levels of Np, so the transitions from or to them are unreliable.", "Spin–orbit coupling, which is left out, splits a partly filled f shell, and may change the gap and this spectrum markedly.", "The onsets share the error of HSE06's gap. We have no test on such magnets, and in our tests on four magnetic dioxides of actinides HSE06 missed the measured gap by 0.3 eV on average.", "The remaining notes are on the crystal's structure and ground state.", "A partly filled 5f shell has several states in r²SCAN, and a calculation can end in one that is up to 0.1 eV per atom above the lowest, with another gap and another ranking of the magnetic orders.", "The ground state's moments on neptunium are the spins alone, without the orbital moments that spin–orbit coupling brings. The real moments on neptunium, and their order, may be quite different, or they may vanish.", "r²SCAN puts the filled 5f levels of neptunium too high and the empty ones too low, so the real gap may be much wider than r²SCAN's, as it was by 1.5 to 2 eV in our tests of three dioxides.", "With spin–orbit coupling a gap in r²SCAN is usually too narrow, so it needn't be nearer the real one than the gap without.", "r²SCAN can choose the wrong magnetic order, or give one to a crystal that really has none."], "caution": "Some of these results are doubtful; see the notes after them.", "structure": {"cell": {"a": 6.058, "b": 10.318, "c": 7.24, "beta": 107.51}, "sites": [["Cs", "4g", 0, 0.1709, 0], ["Ca", "4h", 0, 0.3353, 0.5], ["Np", "2c", 0, 0, 0.5], ["O", "4i", 0.2352, 0, 0.3413], ["O", "8j", 0.2011, 0.1501, 0.658]], "relaxed_in": "r²SCAN", "starting_structure": "a calculated one from the Alexandria database"}, "values": {"refractive_index_at_long_wavelengths": 1.8, "electronic_permittivity": 3.25, "refractive_index_at_589_nm": 1.83, "refractive_index_at_589_nm_by_polarisation": {"perpendicular to the ab plane": 1.79, "along a": 1.85, "along b": 1.86}, "birefringence_at_long_wavelengths": 0.071, "birefringence_at_589_nm": 0.077, "abbe_number": 38, "onset_of_direct_absorption_at_1_per_μm_eV": 5.28, "onset_above_band_gap_eV": 1.03, "onset_of_direct_absorption_at_10_per_μm_eV": 5.38, "direct_absorption_at_589_nm_per_μm": 0, "efficiency_of_an_ideal_solar_cell_0.5_μm_thick_by_direct_absorption_percent": 0.0}, "ground_state": {"method": "r²SCAN", "program": "dft", "energy_above_hull_meV_per_atom": 50, "magnetic_order": "ferromagnetic", "kind_of_order_is_decided_in_this_method": false}, "notes_on_the_results": {"notes": ["Every transition is moved up by 2.03 eV, which makes the least direct gap 4.25 eV, as in HSE06. That is also its band gap.", "The transition across r²SCAN's least direct gap, at Γ, is forbidden or nearly so: its Kane energy 2|p|²/m is under 0.01 eV. No transition at that point up to 3.0 eV higher has a mean Kane energy of 1 eV.", "Direct absorption that is under 1 per μm, but can still matter in a thick piece, begins at the least direct gap of 4.25 eV.", "Some polarisation reaches 1 per μm at 4.81 eV, but from 4.87 to 5.26 eV none does, and only at 5.28 eV do they all. The first polarisation lies along b and the last at 26° from c, 90° apart. In between, the strongest absorption falls back to 0.01 per μm, at 4.98 eV.", "Up to 11 eV, the mean ε₂, smoothed by 0.1 eV, has peaks of 2.6 at 5.9 eV, 3.3 at 7.2 eV and 4.2 at 8.2 eV.", "A weaker band lies below the main absorption, and the onset at 1 per μm may be either's.", "The remaining notes are on the crystal's structure and ground state.", "The magnetic order is undecided, since the lowest states are too close to rank with confidence."]}, "run_times": {"this_property": ["HSE06 single point with band energies, 2 runs (11 atoms, 36 k-points, bands at 6 k-points, spin-polarised): 2.4 to 3.9 min each on 16 vCPUs (Intel Xeon).", "PBEsol+U single point, 2 runs (11 atoms, 18 k-points, spin-polarised): 11 to 14 s each on 4 vCPUs (Intel Xeon).", "PBEsol+U search for the lowest filling of the orbitals (11 atoms, 18 k-points, spin-polarised, light settings): 1.7 min on 4 vCPUs (Intel Xeon).", "r²SCAN single point with independent-particle optics, 2 runs (11 atoms, 192 k-points, spin-polarised): 25 s (1 k-point for the optics, 40 empty bands) and 8.0 min (65 empty bands, k·p interpolation between the k-points) on 16 vCPUs.", "Together these used 4.1 vCPU-hours."]}}